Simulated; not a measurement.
{"formula": "Sc2AgSi3", "space_group": "Fmmm", "property": "optical response and colour of a metal", "method": {"name": "r²SCAN", "program": "dft", "known_error": "In our tests on 21 metals, its reflectance near 633 nm missed the measured one by 4 percentage points in the median, but by 19 to 28 in copper, TiN and AuAl₂, and in an earlier test by 38 in VN."}, "notes": ["The spectrum is that of independent particles, without local fields or spin–orbit coupling. The free electrons' damping isn't calculated, but taken as 0.1 eV. The transitions between bands are smeared by 0.1 eV, and their lifetimes, which would smooth peaks and dips, are left out.", "A reflectance is a flat surface's at normal incidence, and the colour is that of its mirror reflection in daylight. They and ε are means over polarisations. The film is free-standing and has that mean ε, and the sunlight is AM1.5G. The sphere is far smaller than the wavelength, and a value for a range is a mean over photon energy. The dip is the lowest clear local minimum from 390 to 750 nm, and its place is only rough.", "The lowest plasmon is taken as the first energy at which ε₁ rises through zero with an ε₂ under 2, or under 5 if that zero is sharp. The strongest peak of energy loss can lie far higher. Over 8 eV ε₁ often grazes zero, so the plasmon can be many eV wide, and another zero could have counted. Its energy hasn't been tested against measurement."], "structure": {"cell": {"a": 7.486, "b": 8.08, "c": 13.986}, "sites": [["Sc", "8f", 0.25, 0.25, 0.25], ["Sc", "8g", 0.2406, 0, 0], ["Ag", "8i", 0, 0, 0.334], ["Si", "8i", 0, 0, 0.1638], ["Si", "16m", 0, 0.2464, 0.0818]], "relaxed_in": "r²SCAN", "starting_structure": "a calculated one from the Alexandria database"}, "values": {"unscreened_plasma_energy_of_free_electrons_eV": 2.81, "least_unscreened_plasma_energy_over_polarisations_eV": 2.6, "polarisation_of_plasmon_and_onset": "along b", "lowest_plasmon_eV": 16.11, "interband_onset_eV": null, "reflectance_percent": {"450 nm": 49, "550 nm": 51, "633 nm": 53, "650 nm": 53}, "permittivity_at_633_nm": {"ε1": 3.5, "ε2": 22}, "dip_in_reflectance": {"wavelength_nm": 400, "reflectance_percent": 46}, "interband_ε2": {"0.5 eV": 64, "0.75 eV": 31, "1 eV": 29, "1.25 eV": 22, "1.5 eV": 23, "2 eV": 21, "3 eV": 14, "5 eV": 8.8}, "colour_CIELAB": {"L*": 77, "a*": 0, "b*": 2, "C*": 2}, "sunlight_absorbed_by_an_opaque_piece_percent": 47, "daylight_through_a_10_nm_film_percent": 23, "width_of_hyperbolic_range_eV": 0.0, "absorption_of_a_small_sphere_in_water_um2_per_um3": {"400 to 700 nm": 14, "700 to 1350 nm": 5.1}, "mean_interband_ε2_from_800_to_2500_nm": 30}, "ground_state": {"method": "r²SCAN", "program": "dft", "energy_above_hull_meV_per_atom": 96, "magnetic_order": "none"}, "notes_on_the_results": {"notes": ["The free electrons' plasma energy is 2.81 eV (2.6 along a, 3.0 along b and 2.8 along c). The plasmon is given for light polarised along b, where the crystal conducts best. That polarisation's ε₁ first rises through zero at 1.04 eV, but with an ε₂ of 31 that is too damped to count as a plasmon. The lowest zero that is sharp, or has little loss, is the plasmon at 16.11 eV.", "Up to 8 eV, the mean ε₂ of the transitions between bands has a local peak of 10 at 5.8 eV. For light polarised along b, the ε₂ of the transitions between bands is already over 1 at 0.3 eV, the lowest energy that is looked at, so no onset is given. A clear window, in which it stays under 1 just above the plasmon, is looked for only where the plasmon lies under 5 eV.", "At 633 nm, depending on the polarisation, it reflects 52% along a, 54% along b and 53% along c, a contrast of 2 points.", "The absorption of a small sphere of it in water has no strong, clear peak between 0.5 and 5 eV, but rises to 56 μm² per μm³ by 5 eV. The sphere's plasmon needs ε₁ near −3.5 and a small ε₂.", "From 4.72 eV to 5.91 eV, ε₁ is negative for one polarisation and positive for another, and that is the widest of several such stretches. But to count as hyperbolic it has to be larger in size than ε₂ in both, and no such range is 0.05 eV wide. Within that stretch it comes nearest at 5.68 eV, where ε is 1.8 + 8.1i along a, −2.7 + 10i along b and −3.4 + 12i along c."]}, "run_times": {"this_property": ["r²SCAN single point with independent-particle optics (12 atoms, 288 k-points, 144-point k-mesh for the optics, 138 bands, k·p interpolation between the k-points): 3.5 min on 4 vCPUs (Intel Xeon)."]}}